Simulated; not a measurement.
{"formula": "Fe5Pt4Au", "space_group": "P4/mmm", "property": "optical response and colour of a metal", "method": {"name": "r²SCAN", "program": "dft", "known_error": "In our tests on 21 metals, its reflectance near 633 nm missed the measured one by 4 percentage points in the median, but by 19 to 28 in copper, TiN and AuAl₂, and in an earlier test by 38 in VN."}, "notes": ["The spectrum is that of independent particles, without local fields or spin–orbit coupling. The free electrons' damping isn't calculated, but taken as 0.1 eV. The transitions between bands are smeared by 0.1 eV, and their lifetimes, which would smooth peaks and dips, are left out.", "A reflectance is a flat surface's at normal incidence, and the colour is that of its mirror reflection in daylight. They and ε are means over polarisations. The film is free-standing and has that mean ε, and the sunlight is AM1.5G. The sphere is far smaller than the wavelength, and a value for a range is a mean over photon energy.", "These are the figures of the magnetic order that is given, and can change much with that order. The plasma energy and colour can be far off if the moments are false.", "The lowest plasmon is taken as the first energy at which ε₁ rises through zero with an ε₂ under 2, or under 5 if that zero is sharp. The strongest peak of energy loss can lie far higher. Over 8 eV ε₁ often grazes zero, so the plasmon can be many eV wide, and another zero could have counted. Its energy hasn't been tested against measurement.", "The remaining notes are on the crystal's structure and ground state.", "r²SCAN puts the magnetic metals Cr, Fe and Co too low in energy beside many of their compounds, so one that has been made can seem unstable, most of all where that element is among its competing phases.", "r²SCAN can give a metal moments that are too large, or that the real one lacks, and can choose the wrong order."], "caution": "The crystal's structure or ground state is in some doubt; see the notes after the results.", "values": {"unscreened_plasma_energy_of_free_electrons_eV": 6.41, "least_unscreened_plasma_energy_over_polarisations_eV": 5.57, "polarisation_of_plasmon_and_onset": "across c", "lowest_plasmon_eV": 23.21, "interband_onset_eV": null, "reflectance_percent": {"450 nm": 56, "550 nm": 59, "633 nm": 57, "650 nm": 57}, "permittivity_at_633_nm": {"ε1": 0.06, "ε2": 26}, "interband_ε2": {"0.5 eV": 30, "0.75 eV": 20, "1 eV": 18, "1.25 eV": 22, "1.5 eV": 22, "2 eV": 26, "3 eV": 15, "5 eV": 6.8}, "colour_CIELAB": {"L*": 81, "a*": -2, "b*": 2, "C*": 3}, "sunlight_absorbed_by_an_opaque_piece_percent": 37, "daylight_through_a_10_nm_film_percent": 17, "width_of_hyperbolic_range_eV": 0.0, "absorption_of_a_small_sphere_in_water_um2_per_um3": {"400 to 700 nm": 13, "700 to 1350 nm": 5.7}, "mean_interband_ε2_from_800_to_2500_nm": 21}, "structure": {"cell": {"a": 2.736, "c": 18.845}, "sites": [["Fe", "1a", 0, 0, 0], ["Fe", "2g", 0, 0, 0.1973], ["Fe", "2g", 0, 0, 0.3937], ["Pt", "2h", 0.5, 0.5, 0.0986], ["Pt", "2h", 0.5, 0.5, 0.296], ["Au", "1d", 0.5, 0.5, 0.5]], "relaxed_in": "r²SCAN", "starting_structure": "a calculated one from the Alexandria database"}, "ground_state": {"method": "r²SCAN", "program": "dft", "energy_above_hull_meV_per_atom": 28, "magnetic_order": "ferromagnetic", "kind_of_order_is_decided_in_this_method": false}, "notes_on_the_results": {"notes": ["The free electrons' plasma energy is 6.41 eV (6.8 across c and 5.6 along c). The plasmon is given for light polarised across c, where the crystal conducts best. That polarisation's ε₁ first rises through zero at 1.47 eV, but with an ε₂ of 26 that is too damped to count as a plasmon. The lowest zero that is sharp, or has little loss, is the plasmon at 23.21 eV.", "Up to 8 eV, the mean ε₂ of the transitions between bands has a local peak of 26 at 2.0 eV. For light polarised across c, the ε₂ of the transitions between bands is already over 1 at 0.3 eV, the lowest energy that is looked at, so no onset is given. A clear window, in which it stays under 1 just above the plasmon, is looked for only where the plasmon lies under 5 eV.", "At 633 nm, by axis, ε is 0.34 + 30i across c and −0.48 + 19i along c. Depending on the polarisation, it reflects 60% across c and 53% along c, a contrast of 7 points.", "The absorption of a small sphere of it in water has no strong, clear peak between 0.5 and 5 eV, but rises to 78 μm² per μm³ by 5 eV. The sphere's plasmon needs ε₁ near −3.5 and a small ε₂.", "From 1.48 eV to 1.97 eV, ε₁ is negative for one polarisation and positive for another, and that is the widest of several such stretches. But to count as hyperbolic it has to be larger in size than ε₂ in both, and no such range is 0.05 eV wide. Within that stretch it comes nearest at 1.72 eV, where ε is 2.6 + 27i across c and −2.1 + 19i along c.", "The remaining notes are on the crystal's structure and ground state.", "The magnetic order is undecided, since the lowest states are too close to rank with confidence."]}, "run_times": {"this_property": ["r²SCAN single point with independent-particle optics (10 atoms, 676 k-points, 338-point k-mesh for the optics, 188 bands, k·p interpolation between the k-points, spin-polarised): 1.8 min on 16 vCPUs (AMD EPYC)."]}}